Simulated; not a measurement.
{"formula": "La2HTe2F", "space_group": "P-6m2", "property": "orbital make-up of the electronic states", "method": {"name": "r²SCAN, with Löwdin's projections of the states", "program": "our DFT code", "known_error": "In our tests on 61 crystals, our DFT code and VASP agreed within 0.05 eV on a centre and 1 point on a share nine times in ten, but another choice of orbitals often changes a share by 10 to 60% of itself, and typically moves a centre by 0.1 eV, or by 0.3 for an early metal's d and 0.7 for a metal's p."}, "notes": ["Our DFT code projects the states on free atoms' orbitals, made orthogonal by Löwdin's method, and our own script averages over energy, so counts and shares are approximate.", "A shell's centre is the mean energy of the middle 80% of its filled states, over all its element's atoms, and its marks are the means around their 10% and 90% points. Its count includes its share of the bonds, so a formally empty shell has one too.", "What a shell has below the lowest energy that is counted, as in the 2s bands of N, O and F, is left out, so its count can be short.", "Energies are from the valence-band top, and states are counted down to −12 eV, or −17 for Te 5s. A shell may have gaps between its marks, so its centre is a mean and needn't be a level. Weight in a distant band can pull a mark far out, and the centre too.", "The shares of the highest filled and the lowest empty state are means over any states that are degenerate with them. Those within 0.3 eV can differ, since a flatter band nearby can outweigh that state.", "The rest of the states lies in shells that aren't named, such as most elements' outer s, or in no orbital, as between the atoms. Most metals' empty p shells aren't projected on, so their neighbours' counts and shares take in part of that weight.", "The d shell of La is wide enough to take in part of the neighbours' states, so its weight in the filled states can be too high.", "The f shell of La is empty in the free atom, so its count is mixed in from other states, and its weight in the filled states depends much on the projection.", "r²SCAN puts the empty f levels of La too low, so their share of the lowest empty states can be too high.", "These states are calculated without spin–orbit coupling, which would split Te 5p.", "The remaining notes are on the crystal's structure and ground state.", "The gap in r²SCAN is typically 20 to 30% too narrow, by our tests.", "With spin–orbit coupling a gap in r²SCAN is usually too narrow, so it needn't be nearer the real one than the gap without."], "structure": {"cell": {"a": 4.285, "c": 8.952}, "sites": [["La", "1a", 0, 0, 0], ["La", "1d", "1/3", "2/3", 0.5], ["H", "1b", 0, 0, 0.5], ["Te", "2i", "2/3", "1/3", 0.2549], ["F", "1c", "1/3", "2/3", 0]], "relaxed_in": "r²SCAN", "starting_structure": "a calculated one from the Open Quantum Materials Database"}, "values": {"filled_shells": {"La 5d": {"electrons_per_atom": 1.7, "centre_eV": -2.4, "lower_mark_eV": -8.1, "upper_mark_eV": -0.6}, "La 4f": {"electrons_per_atom": 0.2, "centre_eV": -1.52, "lower_mark_eV": -5.8, "upper_mark_eV": -0.4}, "H 1s": {"electrons_per_atom": 1.2, "centre_eV": -2.02, "lower_mark_eV": -3.2, "upper_mark_eV": -0.7}, "Te 5s": {"electrons_per_atom": 1.7, "centre_eV": -9.83, "lower_mark_eV": -10.1, "upper_mark_eV": -9.6}, "Te 5p": {"electrons_per_atom": 4.5, "centre_eV": -1.32, "lower_mark_eV": -2.6, "upper_mark_eV": -0.4}, "F 2p": {"electrons_per_atom": 5.5, "centre_eV": -5.6, "lower_mark_eV": -6.0, "upper_mark_eV": -4.7}}, "shares_within_0.3_eV_of_the_valence_band_top_percent": {"Te 5p": 74, "La 5d": 15, "La 4f": 4, "H 1s": 3, "F 2p": 2, "the rest": 1}, "shares_within_0.3_eV_of_the_conduction_band_bottom_percent": {"La 5d": 50, "La 4f": 35, "Te 5p": 5, "H 1s": 3, "Te 5s": 1, "the rest": 7}, "shares_of_the_highest_filled_state_percent": {"Te 5p": 79, "La 5d": 13, "La 4f": 5, "F 2p": 3, "the rest": 1}, "shares_of_the_lowest_empty_state_percent": {"La 5d": 58, "La 4f": 29, "H 1s": 4, "Te 5p": 1, "Te 5s": 1, "the rest": 7}}, "ground_state": {"method": "r²SCAN", "program": "our DFT code", "energy_above_hull_meV_per_atom": 11, "magnetic_order": "none"}, "run_times": {"this_property": ["Our DFT code, r²SCAN single point with density of states (6 atoms, 147 k-points, 1,575-point k-mesh for the density of states): 42 s on 4 vCPUs (Intel Xeon)."]}}